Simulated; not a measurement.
{"formula": "Pd3P2S8", "space_group": "P-3m1", "property": "point defect", "of": {"defect": "Gd on Pd's site"}, "method": {"name": "DD-RSH-CAM supercell at one k-point, with the atoms held where r²SCAN+rVV10 left them after a search in PBEsol, and corrected for its size, with the 4f electrons of Gd held in the core, as many as Gd³⁺ has", "program": "VASP 6.6.1, with our DFT code for the band gap and the permittivities, and pydefect 0.10.1 for the correction", "known_error": "This sort of defect wasn't checked systematically, but donors' levels deeper than 0.1 eV were 0.4 eV from measured ones on average, and anion vacancies' 0.2 eV; any level at which the 4f shell of Gd gains or loses an electron is missing, and so is any charge that needs one."}, "notes": ["Charges from +1 to −1 were calculated, in a supercell of 52 atoms whose images lie 10.0 Å apart. There, at one mean-value k-point, away from Γ, VASP relaxed seven defect structures with PBEsol, and then, with r²SCAN+rVV10, the best at each charge that the defect held. A relaxation stops, often at its first step in the second functional, once it is predicted to gain under 4 meV more in the first or 8 meV in the second, and that gain is counted. One that runs out of steps may have up to 50 meV left. The size correction (after Kumagai and Oba) uses a static permittivity of 6.9 to 8.1 by axis.", "VASP then ran DD-RSH-CAM on four of the defect's structures and on the perfect cell, with the atoms held. Those are the states that were stable in r²SCAN or might become so, and the hybrid hasn't tested any other charge. The valence-band top is the perfect cell's highest level, moved by r²SCAN's step from its k-point to the true top, and the gap of 3.3 eV is DD-RSH-CAM's by our DFT code. DD-RSH-CAM's share of exact exchange falls from 100% at short range to 16% at long range, which is the inverse of the crystal's electronic permittivity, and is half way between at 0.4 Å. Where a band edge is made of d levels whose shell isn't full, DD-RSH-CAM's gap can be far too wide: by 1 to 3 eV in the monoxides from MnO to NiO (Liu et al., 2020, J. Phys.: Condens. Matter 32, 015502). In our tests it is 0.7 eV too wide in TiO₂, whose shell is empty, and in LiCoO₂, whose cobalt has no moment, it is 6.5 eV where HSE06 gives 4.2.", "Only the nearest neighbours are listed, so longer bonds may be left out.", "The remaining notes are on the crystal's structure and ground state.", "The gap in r²SCAN+rVV10 is typically 20 to 30% too narrow, by our tests."], "caution": "Some of these results are doubtful; see the notes after them.", "values": {"host_band_gap_eV": 3.25, "stable_charges": [1, 0], "further_charges_may_be_stable": true, "transition_levels": [{"charges": "+1/0", "above_valence_band_eV": 2.51, "below_conduction_band_eV": 0.75}]}, "structure": {"cell": {"a": 6.882, "c": 7.242}, "sites": [["Pd", "3e", 0.5, 0, 0], ["P", "2d", "1/3", "2/3", 0.3333], ["S", "2d", "1/3", "2/3", 0.5972], ["S", "6i", 0.1794, 0.8206, 0.1872]], "relaxed_in": "r²SCAN+rVV10", "starting_structure": "a measured one from the Crystallography Open Database"}, "ground_state": {"method": "r²SCAN+rVV10", "program": "our DFT code", "energy_above_hull_meV_per_atom": 0, "magnetic_order": "none"}, "notes_on_the_results": {"notes": ["As the Fermi level rises through the gap, the defect's charge goes from +1 to 0. (+1/0) lies 2.51 eV above the valence-band top and 0.75 eV below the conduction-band bottom. No negative state was found to be stable in the gap (but no starting structure put a second electron into the first one's distortion).", "Counting from the valence-band top, the study from r²SCAN+rVV10's energies, in HSE06's gap of 2.6 eV, has (+1/0) at 2.28 eV. That puts (+1/0) 0.32 eV below HSE06's conduction-band bottom. That study's energy at a charge of 0 isn't plain r²SCAN's, whose self-interaction tends to spread a carrier. The trapped electron's energy is taken from its orbital, as calculated in the same structure without that carrier. Not all of that study's levels are settled.", "At a charge of +1, it has 5 S at 2.72 to 2.79 Å, 2 Pd at 3.05 Å and 1 P at 3.31 Å, where Pd had 4 S at 2.35 Å and 1 P at 3.13 Å, and lies 0.9 Å off the site. At a charge of 0, with one unpaired electron and 73% of the atoms' spin on two Pd, it has 5 S at 2.75 to 2.81 Å, 2 Pd at 3.00 Å and 1 P at 3.32 Å, where Pd had 4 S at 2.35 Å and 1 P at 3.13 Å, and lies 0.9 Å off the site.", "With self-interaction taken out, the study in r²SCAN traps an electron 0.32 eV from the conduction-band bottom, at a charge of 0. Methods can differ by half an eV or more on such a carrier, even on one structure.", "The 4f electrons of Gd are held in the core, so any band edge, level or trapping that they would bring is left out. At a charge of −1 the extra electrons spread widely from each of the search's usual starting structures that settled in PBEsol, whose conduction band lies too low. So three distorted starting structures were relaxed again at a k-point where that band lies 0.09 eV higher. None gave a settled structure with those electrons localised in the gap. A DX centre isn't ruled out."]}, "run_times": {"this_property": ["Our DFT code, r²SCAN DFPT permittivity and Born charges with their ground state (13 atoms, 4×4×4 k-mesh, further k-points of its own for the field's response): 11 s on 16 vCPUs (AMD EPYC).", "Our DFT code, RPA@r²SCAN dielectric matrix at one q-point with its ground state (13 atoms, 9 k-points, 1,239 empty bands, 150 eV screening cutoff): 44 s on 16 vCPUs (AMD EPYC).", "Our DFT code, DD-RSH-CAM single point (13 atoms, 48 k-points): 36 s on 16 vCPUs (AMD EPYC).", "Our DFT code, DD-RSH-CAM's screened stand-in single point with band energies (13 atoms, 48 k-points, bands at 1 k-point): 75 s on 16 vCPUs (AMD EPYC).", "Our DFT code, r²SCAN single point, 2 runs (13 atoms): 10 s (48 k-points) and 12 s (144 k-points) on 4 vCPUs (AMD EPYC).", "Our DFT code, r²SCAN single point with band energies, 3 runs (13 atoms): from 9 s (48 k-points, bands at 19 k-points) to 13 s (48 k-points, bands at 40 k-points) on 4 vCPUs (AMD EPYC), summing to 33 s.", "Our DFT code, HSE06 single point (13 atoms, 48 k-points): 34 s on 16 vCPUs (AMD EPYC).", "Our DFT code, r²SCAN DFPT Γ-point phonons, permittivity and Born charges with their ground state (13 atoms, 4×4×4 k-mesh, further k-points of its own for the field's response): 40 s on 16 vCPUs (AMD EPYC).", "pydefect, finite-size charge corrections, 12 runs: 2 to 3 s each on 4 vCPUs, summing to 26 s.", "Its runs, timed or not, include those on the perfect crystal, and the semilocal search for the defect's structures."]}}